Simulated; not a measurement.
{"formula": "CuInHfS4", "space_group": "Imma", "property": "self-trapping of a carrier as a small polaron", "of": {"carrier": "hole"}, "method": {"name": "r²SCAN supercell at one k-point, searched from several distortions in PBEsol, with the carrier's self-interaction avoided by taking its energy from an orbital of the distorted, neutral cell and its forces from a run with a twentieth of it, and corrected for the cell's size", "program": "VASP 6.6.1, with our DFT code for the permittivities, and pydefect 0.10.1 for the correction", "known_error": "In 34 cases in oxides and halides, of which only three were free holes, it agreed with measurement on whether a carrier traps itself."}, "notes": ["The values leave out spin–orbit coupling.", "The remaining notes are on the crystal's structure and ground state.", "r²SCAN puts Cu's and Ag's filled d levels too high, so such a compound's gap is typically 0.6 to 1.1 eV too narrow, and can close."], "caution": "Some of these results are doubtful; see the notes after them.", "values": {"trapping_energy_eV": null}, "structure": {"cell": {"a": 7.321, "b": 7.398, "c": 10.643}, "sites": [["Cu", "4e", 0, 0.25, 0.6203], ["In", "4a", 0, 0, 0], ["Hf", "4c", 0.25, 0.25, 0.25], ["S", "8h", 0, 0.0093, 0.2546], ["S", "8i", 0.2469, 0.25, 0.0085]], "relaxed_in": "r²SCAN", "starting_structure": "a calculated one from the Alexandria database"}, "ground_state": {"method": "r²SCAN", "program": "our DFT code", "energy_above_hull_meV_per_atom": 26, "magnetic_order": "none"}, "notes_on_the_results": {"notes": ["The supercell has 56 atoms, and its images lie 10.4 Å apart. In that cell, at one mean-value k-point, away from Γ, VASP relaxed six starting distortions with PBEsol. In r²SCAN, at that k-point, the undistorted cell's highest filled orbital is 60% on Cu, 34% on S and 6% on Hf, counting only what lies within spheres about the atoms. The hole's level is the energy of the highest filled orbital of the distorted, neutral cell.", "Self-trapping energy: not settled, since from one starting structure its level reached the other band edge, which a semilocal gap puts too near, and the method can't follow it there.", "No starting structure that finished left the hole localised."]}, "run_times": {"this_property": ["Our DFT code, r²SCAN single point (14 atoms, 45 k-points): 16 s on 4 vCPUs (Intel Xeon).", "Our DFT code, r²SCAN DFPT permittivity and Born charges with their ground state (14 atoms, 3×3×3 k-mesh): 4.8 min on 16 vCPUs (Intel Xeon).", "Our DFT code, r²SCAN DFPT Γ-point phonons with their ground state (14 atoms, 3×3×3 k-mesh): 13 min on 16 vCPUs (Intel Xeon)."]}}